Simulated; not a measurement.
{"material": "amorphous SiO₂/largely crystalline HfO₂ with an oxide layer of 50% La and 50% Nb", "family": "dipole layers between amorphous silica and largely crystalline hafnia", "design": {"dopant": "La", "codopant": "Nb", "share": 50}, "added_cations_1e14_per_cm2": {"La": 3.63, "Nb": 3.63}, "method": "Learned potentials made this structure. NEP89 quenched the two films, and PET-MAD relaxed them, and then, with every mass set to 25 u, melted the middle of the stack at 5000 K, held it at 3200 K for 4.5 ps, cooled it to 1400 K in 9 ps and then to 100 K, and relaxed it. r²SCAN at 500 eV (PAW, Γ point, dipole correction) then relaxed it for up to 12 steps, towards 0.12 eV/Å. Atoms tagged 0 stayed where the potentials put them, and those tagged 2 moved as one body. The undoped stacks' and crystalline oxides' values were calculated beforehand in the DFT code, with the same PAW files. A threshold shift is the vacuum step of a blank, which is the same stack with a layer of HfO₂, less this stack's.", "check_against_measurements": "This method missed its check: for six elements, differences between mean shifts were 0.32 V off, where 0.25 was allowed and predicting no change gives 0.44. That supports a large change's direction, and not its size. The other quantities are unchecked. No measured shift was compared for Nb.", "limits": "There is no silicon channel, gate metal or fixed charge, and the layer was put at the interface by hand. The potentials have no explicit long-range electrostatics. PET-MAD's energies favour large dipoles more than r²SCAN's do, so it probably exaggerates differences between layers. The slab's free faces can set its gap. The melt's height is fixed by an assumed volume for each oxide, which the added thickness mostly repeats.", "note": "This is one small glass. Its step scatters from glass to glass by 0.6 to 1.2 V, depending on the layer, so only the mean of many is a prediction. A state's shares are as the DFT code divides it among the atoms, and another division would give other shares.", "zero_of_the_shifts": "The blank only adds HfO₂ to HfO₂, which should shift nothing, yet its vacuum step lies 0.26 ± 0.05 V from that of the stack with no layer, for an unknown cause. So the zero of these shifts is unsure by about that much, and those from the blank were mostly more negative than the measured ones.", "threshold_shift_of_all_cells_V": {"mean": -0.347, "standard_error": 0.067, "cells": 127, "mean_from_the_stack_with_no_layer": -0.077}, "r2SCAN": {"vacuum_step_hafnia_less_silica_eV": -0.465, "slab_gap_eV": 3.263, "highest_filled_state_shares": {"O": 0.95, "Si": 0.0, "Hf": 0.04, "Nb": 0.0, "La": 0.0}, "lowest_empty_state_shares": {"O": 0.33, "Si": 0.0, "Hf": 0.02, "Nb": 0.6, "La": 0.04}, "threshold_shift_V": -0.551, "largest_force_left_eV_per_angstrom": 0.113, "dopants": {"La": {"effective_coordination_number": 5.79, "oxygen_bond_angstrom": 2.429, "share_of_its_oxygens_on_Si": 0.33, "share_of_its_oxygens_on_Hf": 0.38}, "Nb": {"effective_coordination_number": 4.5, "oxygen_bond_angstrom": 1.905, "share_of_its_oxygens_on_Si": 0.06, "share_of_its_oxygens_on_Hf": 0.53}}, "Si_O_Si_bridges": 46, "oxygens_on_one_Si": 5, "O_O_bonds": 0}, "structure_from_the_learned_potentials": {"cell_angstrom": [10.5, 10.5, 30.0], "elements": "O Si O O O Si Si Si Si O O Si O O O O Si O O O O O O Si O Si O O O O O Si O O O O Si O O Si O O Si O Si Si O O O Si Si Si Si O Si Si O Si O O O Si Si O O O O O O O O O O Hf O O O Hf Hf Hf O O O Hf O O O O Hf Hf Hf Hf O Hf Hf O O O O O Hf Hf O O O Hf Hf Hf O O O O O O O Hf O O O O O O O Hf O O Hf Hf Hf O O Hf O O O O Hf O O O O O O Hf O O O Nb O O O O O Nb O O O La Nb O La O O La O Nb La O", "tags": "100111011111110000011000110101110111101010111000010100011101000001110001222211122121211111112122112221212221222211121112211212122111221122112212111111111111111111111111", "positions_angstrom": [[5.38, 4.702, 12.297], [4.524, 10.298, 5.998], [1.972, 4.996, 6.544], [3.375, 0.093, 10.019], [1.798, 5.48, 10.849], [4.442, 3.209, 12.303], [3.104, 3.962, 7.114], [7.247, 3.412, 15.184], [5.763, 8.903, 11.374], [0.958, 8.724, 10.21], [7.831, 3.382, 13.616], [0.852, 8.997, 11.794], [4.679, 9.818, 12.147], [7.615, 3.318, 10.807], [4.598, 0.019, 7.636], [3.506, 0.895, 5.334], [0.924, 6.164, 7.009], [7.426, 4.479, 6.391], [9.435, 8.549, 8.708], [8.514, 3.872, 16.051], [7.284, 9.407, 11.656], [1.912, 10.171, 6.939], [0.801, 6.593, 8.578], [9.848, 1.529, 6.342], [0.919, 7.543, 12.552], [4.396, 4.263, 15.228], [3.828, 8.836, 5.774], [8.281, 1.263, 12.29], [4.62, 3.964, 6.447], [0.027, 5.038, 12.829], [4.275, 6.086, 10.384], [10.484, 7.613, 9.499], [3.237, 8.404, 8.292], [5.79, 2.24, 12.34], [5.996, 4.468, 15.257], [3.631, 6.945, 19.172], [3.394, 0.191, 11.656], [7.57, 10.186, 7.591], [3.649, 5.707, 15.404], [2.565, 8.672, 6.818], [9.853, 9.619, 12.195], [9.697, 3.078, 6.748], [7.36, 2.613, 12.245], [5.739, 7.422, 12.016], [5.589, 5.966, 11.325], [2.15, 1.126, 6.217], [9.974, 0.565, 7.655], [9.91, 5.659, 6.625], [6.497, 2.114, 6.978], [3.18, 4.919, 10.161], [7.138, 0.727, 6.407], [8.546, 10.392, 11.503], [8.919, 4.444, 7.096], [8.658, 4.427, 8.715], [4.135, 9.626, 8.92], [7.336, 4.43, 9.652], [5.391, 8.992, 9.778], [0.566, 6.062, 11.754], [6.092, 4.233, 8.593], [3.436, 1.607, 12.435], [2.488, 2.455, 7.113], [8.942, 10.105, 8.473], [6.124, 3.7, 7.05], [1.508, 7.546, 6.335], [8.492, 1.073, 5.562], [6.95, 5.789, 10.434], [8.804, 0.233, 9.955], [9.929, 6.662, 10.701], [3.309, 4.565, 8.579], [6.03, 0.002, 5.462], [0.724, 1.404, 5.485], [3.572, 3.564, 10.962], [3.592, 2.738, 22.848], [5.342, 3.854, 23.129], [0.095, 5.265, 22.647], [5.335, 5.225, 24.598], [0.028, 4.118, 19.099], [7.077, 0.282, 20.457], [7.086, 5.416, 20.503], [7.094, 1.272, 24.238], [7.092, 0.015, 22.657], [7.301, 4.182, 18.927], [1.84, 10.475, 24.61], [7.058, 0.455, 16.94], [7.089, 7.989, 22.839], [7.088, 9.501, 18.788], [1.814, 9.397, 20.964], [0.147, 9.478, 18.894], [1.876, 8.051, 19.408], [3.57, 0.383, 20.512], [0.086, 5.532, 20.558], [1.783, 2.932, 19.391], [3.58, 5.265, 22.647], [8.856, 2.927, 19.283], [8.845, 3.853, 23.132], [8.838, 5.228, 24.599], [8.866, 1.42, 20.658], [7.072, 6.945, 18.718], [8.847, 10.476, 24.609], [5.342, 10.476, 24.612], [5.339, 9.106, 23.139], [3.627, 5.469, 20.571], [3.589, 0.014, 22.655], [1.729, 1.448, 20.844], [0.094, 2.738, 22.85], [3.585, 6.516, 24.233], [1.842, 3.856, 23.135], [0.095, 0.264, 20.489], [0.093, 0.016, 22.651], [0.088, 7.99, 22.842], [5.346, 2.418, 24.658], [1.834, 7.669, 24.662], [8.814, 4.083, 21.007], [5.441, 9.358, 20.974], [7.288, 1.572, 18.673], [3.593, 1.269, 24.238], [3.298, 4.284, 18.983], [1.833, 6.628, 20.866], [0.183, 6.934, 19.018], [1.844, 2.418, 24.666], [5.34, 7.666, 24.66], [0.643, 6.515, 15.135], [7.62, 6.696, 15.22], [7.087, 6.519, 24.228], [3.299, 1.672, 18.968], [7.084, 5.264, 22.643], [5.346, 8.063, 19.395], [8.84, 9.106, 23.135], [0.094, 1.267, 24.239], [0.194, 1.626, 18.685], [5.37, 1.339, 20.511], [8.981, 8.092, 19.22], [7.096, 2.739, 22.845], [8.835, 7.668, 24.659], [5.467, 6.637, 20.788], [1.806, 4.121, 21.041], [1.838, 9.106, 23.136], [3.587, 7.989, 22.848], [5.329, 4.155, 20.918], [1.42, 4.693, 16.84], [1.838, 5.226, 24.609], [8.843, 2.419, 24.665], [8.857, 9.367, 20.892], [0.088, 6.52, 24.232], [3.832, 3.542, 13.841], [8.797, 6.621, 20.648], [9.016, 0.78, 16.755], [7.119, 7.606, 16.688], [0.292, 9.604, 15.596], [3.639, 9.422, 19.062], [6.68, 1.974, 15.663], [3.979, 3.157, 16.315], [8.926, 7.943, 17.146], [2.043, 6.26, 16.284], [2.246, 7.902, 17.252], [7.201, 9.278, 15.778], [5.188, 8.02, 17.208], [3.216, 1.354, 14.992], [3.757, 9.389, 16.865], [4.986, 0.344, 17.022], [9.492, 8.129, 14.627], [3.628, 9.488, 15.078], [0.884, 1.897, 15.539], [5.186, 2.921, 18.6], [2.009, 10.011, 12.245], [0.364, 0.542, 16.764], [10.397, 4.062, 14.919], [2.294, 0.188, 17.03]]}, "structure_after_r2SCAN": {"cell_angstrom": [10.5, 10.5, 30.0], "elements": "O Si O O O Si Si Si Si O O Si O O O O Si O O O O O O Si O Si O O O O O Si O O O O Si O O Si O O Si O Si Si O O O Si Si Si Si O Si Si O Si O O O Si Si O O O O O O O O O O Hf O O O Hf Hf Hf O O O Hf O O O O Hf Hf Hf Hf O Hf Hf O O O O O Hf Hf O O O Hf Hf Hf O O O O O O O Hf O O O O O O O Hf O O Hf Hf Hf O O Hf O O O O Hf O O O O O O Hf O O O Nb O O O O O Nb O O O La Nb O La O O La O Nb La O", "tags": "100111011111110000011000110101110111101010111000010100011101000001110001222211122121211111112122112221212221222211121112211212122111221122112212111111111111111111111111", "positions_angstrom": [[5.403, 4.697, 12.237], [4.524, 10.298, 5.998], [1.972, 4.996, 6.544], [3.366, 0.099, 9.992], [1.819, 5.532, 10.819], [4.453, 3.209, 12.244], [3.104, 3.962, 7.114], [7.206, 3.409, 15.126], [5.774, 8.916, 11.363], [0.974, 8.731, 10.188], [7.833, 3.43, 13.57], [0.868, 9.004, 11.771], [4.687, 9.837, 12.118], [7.635, 3.312, 10.78], [4.598, 0.019, 7.636], [3.506, 0.895, 5.334], [0.924, 6.164, 7.009], [7.426, 4.479, 6.391], [9.435, 8.549, 8.708], [8.464, 3.786, 16.049], [7.293, 9.421, 11.653], [1.912, 10.171, 6.939], [0.801, 6.593, 8.578], [9.848, 1.529, 6.342], [0.922, 7.546, 12.52], [4.37, 4.29, 15.133], [3.828, 8.836, 5.774], [8.298, 1.276, 12.289], [4.62, 3.964, 6.447], [0.013, 5.002, 12.731], [4.302, 6.114, 10.345], [10.491, 7.624, 9.492], [3.237, 8.404, 8.292], [5.802, 2.241, 12.288], [5.974, 4.487, 15.21], [3.613, 6.974, 18.966], [3.4, 0.196, 11.626], [7.57, 10.186, 7.591], [3.608, 5.724, 15.266], [2.565, 8.672, 6.818], [9.865, 9.629, 12.158], [9.697, 3.078, 6.748], [7.37, 2.622, 12.218], [5.746, 7.434, 11.998], [5.607, 5.983, 11.298], [2.15, 1.126, 6.217], [9.974, 0.565, 7.655], [9.91, 5.659, 6.625], [6.497, 2.114, 6.978], [3.193, 4.956, 10.146], [7.138, 0.727, 6.407], [8.553, 10.407, 11.494], [8.919, 4.444, 7.096], [8.658, 4.427, 8.715], [4.135, 9.626, 8.92], [7.339, 4.436, 9.646], [5.401, 9.003, 9.765], [0.57, 6.071, 11.72], [6.092, 4.233, 8.593], [3.446, 1.626, 12.364], [2.488, 2.455, 7.113], [8.942, 10.105, 8.473], [6.124, 3.7, 7.05], [1.508, 7.546, 6.335], [8.492, 1.073, 5.562], [6.974, 5.805, 10.416], [8.798, 0.244, 9.944], [9.923, 6.681, 10.683], [3.309, 4.565, 8.579], [6.03, 0.002, 5.462], [0.724, 1.404, 5.485], [3.574, 3.592, 10.926], [3.574, 2.764, 22.605], [5.324, 3.881, 22.886], [0.077, 5.291, 22.405], [5.317, 5.252, 24.355], [-0.004, 4.131, 18.873], [7.066, 0.303, 20.225], [7.07, 5.451, 20.276], [7.076, 1.298, 23.996], [7.074, 0.041, 22.414], [7.271, 4.207, 18.709], [1.822, 10.502, 24.368], [7.02, 0.408, 16.735], [7.071, 8.015, 22.597], [7.047, 9.511, 18.55], [1.796, 9.437, 20.721], [0.116, 9.502, 18.656], [1.858, 8.072, 19.191], [3.541, 0.408, 20.265], [0.07, 5.548, 20.324], [1.77, 2.971, 19.122], [3.562, 5.292, 22.405], [8.822, 2.963, 19.036], [8.827, 3.88, 22.889], [8.82, 5.254, 24.356], [8.852, 1.454, 20.418], [7.048, 6.952, 18.514], [8.829, 10.502, 24.366], [5.324, 10.502, 24.369], [5.321, 9.132, 22.896], [3.608, 5.493, 20.343], [3.571, 0.04, 22.412], [1.691, 1.49, 20.585], [0.076, 2.765, 22.607], [3.567, 6.543, 23.99], [1.824, 3.882, 22.893], [0.072, 0.3, 20.259], [0.075, 0.042, 22.408], [0.07, 8.016, 22.6], [5.328, 2.445, 24.416], [1.816, 7.695, 24.42], [8.793, 4.11, 20.766], [5.428, 9.384, 20.74], [7.29, 1.568, 18.425], [3.575, 1.295, 23.996], [3.284, 4.319, 18.756], [1.806, 6.66, 20.639], [0.174, 6.942, 18.773], [1.826, 2.444, 24.423], [5.322, 7.692, 24.418], [0.586, 6.439, 15.027], [7.618, 6.611, 15.051], [7.069, 6.545, 23.985], [3.273, 1.683, 18.722], [7.066, 5.291, 22.401], [5.326, 8.079, 19.183], [8.822, 9.133, 22.892], [0.076, 1.293, 23.996], [0.156, 1.637, 18.41], [5.356, 1.352, 20.273], [8.971, 8.1, 18.99], [7.078, 2.766, 22.602], [8.817, 7.694, 24.417], [5.45, 6.668, 20.576], [1.789, 4.144, 20.789], [1.82, 9.133, 22.893], [3.569, 8.015, 22.606], [5.312, 4.182, 20.677], [1.412, 4.589, 16.693], [1.82, 5.253, 24.367], [8.825, 2.445, 24.423], [8.828, 9.395, 20.645], [0.07, 6.546, 23.99], [3.832, 3.557, 13.756], [8.789, 6.648, 20.417], [8.97, 0.651, 16.446], [7.069, 7.546, 16.478], [0.314, 9.598, 15.379], [3.633, 9.44, 18.825], [6.599, 1.959, 15.489], [3.946, 3.189, 16.217], [8.89, 7.928, 16.934], [1.986, 6.194, 16.165], [2.22, 7.88, 17.051], [7.15, 9.21, 15.557], [5.152, 7.964, 16.985], [3.217, 1.37, 14.92], [3.723, 9.329, 16.629], [4.943, 0.303, 16.761], [9.459, 8.141, 14.516], [3.576, 9.472, 14.854], [0.874, 1.917, 15.4], [5.19, 2.935, 18.427], [2.016, 10.024, 12.214], [0.334, 0.534, 16.582], [10.316, 4.043, 14.824], [2.24, 0.115, 16.834]]}, "run_times": ["melt and quench of 2 cells with the learned potential PET-MAD, 64 runs (168 atoms): 2,417 to 5,120 s each on 4 vCPUs (AMD EPYC, Intel Xeon).", "r²SCAN relaxation, 127 runs (168 atoms): 125 to 1,059 s each on 16 vCPUs (AMD EPYC, Intel Xeon).", "HSE06 single point, 4 runs (168 atoms): 414 to 1,059 s each on 16 vCPUs (AMD EPYC, Intel Xeon)."]}